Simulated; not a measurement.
{"formula": "La2CF2", "space_group": "P-3m1", "property": "large polarons", "method": {"name": "r²SCAN, by Fröhlich's model and Feynman's solution of it, from the band masses, the Born charges and the vibrations at Γ", "program": "dft", "known_error": "In our tests on six simple semiconductors and halides, the electrons' coupling lay within 20% of the value that follows from measurements in five (listed by Devreese, arXiv:cond-mat/0004497) and was half of it in CuCl (whose measured phonon we took from memory), and holes, edges of d or f bands and compounds of Pb, Bi or Po weren't tested."}, "notes": ["Masses are in electron masses, at the polar phonons' energy from each band edge, and α is the Fröhlich coupling. The model leaves out short-range forces, which can trap a carrier whatever its α."], "caution": "Some of these results are doubtful; see the notes after them.", "structure": {"cell": {"a": 3.948, "c": 6.756}, "sites": [["La", "2d", "1/3", "2/3", 0.219], ["C", "1a", 0, 0, 0], ["F", "2d", "1/3", "2/3", 0.6133]], "relaxed_in": "r²SCAN", "starting_structure": "a calculated one from the Open Quantum Materials Database"}, "values": {"electron_frohlich_coupling": 1.95, "electron_polaron_binding_meV": 108, "electron_polaron_mass_m_e": 1.1, "hole_frohlich_coupling": 4.91, "hole_polaron_binding_meV": 285, "hole_polaron_mass_m_e": null, "mean_longitudinal_polar_phonon_meV": 54}, "ground_state": {"method": "r²SCAN", "program": "dft", "energy_above_hull_meV_per_atom": 4, "magnetic_order": "none"}, "notes_on_the_results": {"notes": ["ε∞ is 6.63 and ε₀ is 77.8, and 1/ε∞ − 1/ε₀, as a mean over directions, is 0.138. The longitudinal polar modes that screen most lie between 46 and 62 meV.", "Electrons, at M: the conductivity mass is 0.74, and α uses ⟨√m⟩² = 0.77. Summed over the polar modes, α is 1.95, and with a mean phonon of 54 meV the length √(ħ/2mω) is 9.5 Å. The polaron is bound by 108 meV, and its mass is 1.1. By direction and band, the masses run from about 0.46 to 1.7 or more, so one mass stands for them only roughly.", "Holes, at M: the conductivity mass is 5.4, and α uses ⟨√m⟩² = 4.9. Summed over the polar modes, α is 4.91, and with a mean phonon of 54 meV the length √(ħ/2mω) is 3.8 Å. The polaron is bound by 285 meV, and its mass is 24. With the band's anisotropy, the coupling adds to the polaron's mass, to first order, as α = 5.72 would in a round band. By direction and band, the masses run from about 2.0 to 12 or more, so one mass stands for them only roughly. The polaron's mass counts as no value, since at so strong a coupling it rises steeply with any error in α, and the carrier may trap itself. Many carriers would lie further from the edge than the band was followed, so the conductivity mass and the polaron's mass are rough.", "Each band within 0.12 eV of an edge is calculated out to 0.4 Å⁻¹ from it, and interpolated smoothly between the calculated directions. The conductivity mass is from the carriers' mean squared speed in those bands, by Boltzmann's weights. Their kT is set to two fifths of the phonons' energy, so that a parabolic band's current would be carried at that energy.", "For the coupling and the range of masses, a band is taken as a parabola in each direction, which understates α and the polaron's mass where it flattens further out. Where it doesn't reach the phonons' energy, the parabola is fitted where it comes nearest to that, and is rough. In the coupling, a split-off band counts by its Boltzmann factor at 300 K, or is left out if it's over 0.04 eV away and flat in some direction. A polaron's mass is the conductivity mass times the factor that Feynman's whole solution gives for the ellipsoid that best fits its band.", "With so narrow a calculated gap, ε∞ and a light band's mass can be far off, and the polarons' values with them.", "The remaining notes are on the crystal's structure and ground state.", "At its size, the gap in r²SCAN is typically 20 to 40% too narrow, by our tests, and can be under half the real one."]}, "run_times": {"this_property": ["r²SCAN DFPT Γ-point phonons, permittivity and Born charges with their ground state (5 atoms, 288 k-points, further k-points of its own for the field's response): 20 s on 16 vCPUs (Intel Xeon).", "r²SCAN DFPT Γ-point phonons with their ground state (5 atoms, 1,125 k-points): 37 s on 16 vCPUs (Intel Xeon).", "r²SCAN single point with band energies (5 atoms, 144 k-points, bands at 98 k-points): 7 s on 4 vCPUs (Intel Xeon).", "Together these used 16 vCPU-minutes."]}}